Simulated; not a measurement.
{"material": "amorphous La₀.₈P₀.₂O₁.₇ on 4H-SiC", "family": "amorphous insulators on GaN and silicon carbide", "design": {"channel": "4H-SiC", "host": "La", "guest": "P", "share": 0.2, "nitrogen": 0}, "what": "one cell of amorphous La₀.₈P₀.₂O₁.₇", "formula": "La29O61P7", "method": "Quenched from the melt with the learned potential PET-MAD, which also gave the vibrations, and relaxed with its cell in r²SCAN (our DFT code). The gap with vibrations is from one snapshot, so its difference from the gap at rest is noisy. A gap is at Γ. It passes over one filled level for every 20 anions, and up to as many empty ones that are spread over fewer than ten atoms. The optical permittivity is from r²SCAN in VASP.", "check_against_measurements": {"summary": "Barriers for holes were compared with 18 photoemission values from three groups, mostly of simple oxides on GaN. A change of insulator within one group's values was 0.63 eV off, against 1.03 eV for predicting no change, but among the metal oxides alone it was hardly better than predicting no change. Barriers for electrons failed the same check (1.6 eV off, no better than no change), and oxynitrides, the interface's own dipole and the other properties are unchecked.", "properties": {"barrier for holes": {"bar": "missed, with an error in a change of 0.63 eV, where 0.5 was allowed and predicting no change gives 1.03", "least_change_taken_as_resolved": "0.65 eV"}}, "failed": {"barrier for electrons": "an error in a change of 1.63 eV, against a bar of 0.50 and 1.60 for predicting no change"}}, "known_limit": "Against 12 measured cases on GaN and SiC, ten of this method's conduction edges were within about 0.8 eV, as often high as low. MgO's was about 3 eV too low, and that of an oxide of Al and Ti 1.5 eV too high. So a change in the barrier for electrons between insulators was no better than predicting none.", "caveats": ["By our own rule, a cell is partly crystallised if its cations' strongest Bragg peak is over half a perfect crystal's. Glassy ones have 0.15 to 0.4 of it, and some lie between.", "The hybrid's gaps of these glasses can miss those of real films by about 2 eV either way. Silica's is 9.9 eV against a measured 8.9 (Afanas'ev and Stesmans, 2000), and MgO's barriers on GaN are 2.3 eV for holes and 0.1 for electrons, against a measured 1.2 and 2.8 (Supardan and colleagues, 2019)."], "quench_ps": 14.1, "partly_crystallised": false, "density_g_cm3": 5.491, "optical_permittivity_zz": 3.67, "gap_ev": {"r2scan": 4.207, "hse06": 5.255, "dielectric_dependent_pbe0": 6.194, "dielectric_dependent_pbe0_with_vibrations": 5.991}, "cations": {"La": {"anions_around": 7.069, "median_bond_angstrom": 2.504}, "P": {"anions_around": 4.0, "median_bond_angstrom": 1.544}}, "largest_force_left_ev_angstrom": 0.038, "structure_from_learned_potential": {"lattice_angstrom": [[11.618, 0.0, 0.0], [0.0, 11.618, 0.0], [0.0, 0.0, 11.618]], "sites_fractional": [["La", 0.3764, 0.6607, 0.4636], ["O", 0.0955, 0.0686, 0.471], ["La", 0.0952, 0.7397, 0.3439], ["O", 0.2929, 0.2295, 0.308], ["O", 0.6809, 0.9751, 0.5296], ["O", 0.7849, 0.0514, 0.0901], ["La", 0.5199, 0.8792, 0.6568], ["La", 0.8803, 0.3201, 0.3728], ["La", 0.0108, 0.2095, 0.6367], ["La", 0.0328, 0.5367, 0.5978], ["La", 0.3296, 0.5941, 0.1095], ["La", 0.5078, 0.8258, 0.2018], ["La", 0.8439, 0.8239, 0.5646], ["O", 0.4046, 0.8595, 0.8508], ["O", 0.1843, 0.2577, 0.7195], ["O", 0.0439, 0.3567, 0.4978], ["P", 0.83, 0.5994, 0.3422], ["O", 0.9656, 0.8971, 0.9044], ["La", 0.3811, 0.0877, 0.0305], ["O", 0.1229, 0.9959, 0.2697], ["O", 0.3664, 0.2348, 0.8903], ["O", 0.3627, 0.4843, 0.9241], ["O", 0.1749, 0.5769, 0.2414], ["O", 0.3109, 0.7945, 0.1258], ["P", 0.0314, 0.0318, 0.3608], ["O", 0.9428, 0.3882, 0.7227], ["La", 0.5792, 0.4583, 0.2826], ["P", 0.4828, 0.4136, 0.5684], ["O", 0.9587, 0.1283, 0.305], ["La", 0.5297, 0.3573, 0.926], ["O", 0.0378, 0.3495, 0.2383], ["O", 0.1497, 0.6039, 0.9955], ["O", 0.9525, 0.9273, 0.3835], ["O", 0.4203, 0.435, 0.4539], ["O", 0.5532, 0.1041, 0.419], ["La", 0.0048, 0.6758, 0.8529], ["O", 0.6913, 0.7828, 0.1263], ["O", 0.4915, 0.7149, 0.9863], ["O", 0.3544, 0.4208, 0.2301], ["O", 0.3585, 0.7506, 0.6391], ["La", 0.1847, 0.8657, 0.6256], ["O", 0.5472, 0.0627, 0.7333], ["O", 0.8269, 0.7297, 0.3609], ["O", 0.4588, 0.253, 0.1639], ["La", 0.6979, 0.0568, 0.8976], ["O", 0.9212, 0.1089, 0.858], ["O", 0.4366, 0.0167, 0.2159], ["La", 0.3483, 0.15, 0.7137], ["O", 0.755, 0.5333, 0.4291], ["O", 0.5773, 0.4781, 0.0874], ["P", 0.9457, 0.9874, 0.8089], ["O", 0.8857, 0.5576, 0.9677], ["O", 0.2587, 0.8252, 0.4184], ["O", 0.1842, 0.0502, 0.0237], ["O", 0.4714, 0.6408, 0.2806], ["O", 0.5079, 0.8913, 0.4276], ["O", 0.7918, 0.5621, 0.22], ["La", 0.6362, 0.1403, 0.1962], ["O", 0.2542, 0.2753, 0.102], ["O", 0.5823, 0.1708, 0.0031], ["O", 0.0075, 0.7689, 0.1508], ["O", 0.6183, 0.8203, 0.8471], ["La", 0.1864, 0.4151, 0.3698], ["O", 0.4678, 0.521, 0.6446], ["La", 0.6976, 0.5628, 0.6597], ["La", 0.0143, 0.5255, 0.1258], ["P", 0.6053, 0.9828, 0.4214], ["O", 0.5299, 0.9309, 0.0089], ["La", 0.3177, 0.6477, 0.8067], ["P", 0.5109, 0.8309, 0.9238], ["O", 0.9564, 0.5575, 0.3592], ["La", 0.1531, 0.8543, 0.0301], ["O", 0.6732, 0.4927, 0.848], ["La", 0.8493, 0.3627, 0.88], ["O", 0.3341, 0.9998, 0.5851], ["La", 0.8415, 0.8835, 0.1871], ["O", 0.0351, 0.7567, 0.5443], ["O", 0.8365, 0.9507, 0.7396], ["La", 0.0593, 0.1854, 0.1142], ["O", 0.0261, 0.3381, 0.9918], ["O", 0.1979, 0.5801, 0.4808], ["O", 0.0461, 0.9975, 0.7221], ["O", 0.6129, 0.3962, 0.5441], ["O", 0.4468, 0.3018, 0.6286], ["O", 0.171, 0.7853, 0.8205], ["La", 0.196, 0.3744, 0.8807], ["O", 0.1491, 0.5458, 0.7592], ["O", 0.8366, 0.2112, 0.5329], ["O", 0.8773, 0.6508, 0.6886], ["La", 0.6958, 0.619, 0.0142], ["La", 0.3197, 0.0187, 0.3801], ["La", 0.6596, 0.1912, 0.6124], ["O", 0.6751, 0.9589, 0.3113], ["O", 0.6601, 0.7398, 0.5985], ["O", 0.705, 0.2414, 0.8006], ["O", 0.7036, 0.3029, 0.2801], ["P", 0.34, 0.2926, 0.2015]]}, "structure_after_r2scan": {"lattice_angstrom": [[11.255, -0.002, -0.12], [-0.002, 11.681, 0.422], [-0.12, 0.422, 12.027]], "sites_fractional": [["La", 0.3926, 0.6637, 0.4771], ["O", 0.0834, 0.0544, 0.4895], ["La", 0.1078, 0.7372, 0.3412], ["O", 0.3036, 0.2319, 0.3147], ["O", 0.6954, 0.965, 0.5353], ["O", 0.8217, 0.0768, 0.0954], ["La", 0.5176, 0.8797, 0.659], ["La", 0.8816, 0.3284, 0.3758], ["La", 0.0159, 0.2066, 0.64], ["La", 0.0456, 0.5272, 0.5976], ["La", 0.3308, 0.6036, 0.1095], ["La", 0.5056, 0.8318, 0.2063], ["La", 0.8381, 0.7916, 0.5409], ["O", 0.3959, 0.8721, 0.8404], ["O", 0.1966, 0.2596, 0.7177], ["O", 0.0524, 0.3584, 0.4987], ["P", 0.8293, 0.5992, 0.3272], ["O", 0.9506, 0.9025, 0.8986], ["La", 0.3665, 0.0921, 0.049], ["O", 0.1275, 0.0277, 0.2888], ["O", 0.3648, 0.2318, 0.8961], ["O", 0.3475, 0.4805, 0.9316], ["O", 0.1737, 0.5801, 0.2361], ["O", 0.3101, 0.8055, 0.1266], ["P", 0.0271, 0.034, 0.3745], ["O", 0.9679, 0.3692, 0.7394], ["La", 0.5736, 0.4617, 0.2811], ["P", 0.4783, 0.3953, 0.5622], ["O", 0.9424, 0.1301, 0.327], ["La", 0.5185, 0.3654, 0.9493], ["O", 0.0357, 0.3535, 0.2399], ["O", 0.1494, 0.6357, 0.9966], ["O", 0.9593, 0.9184, 0.3802], ["O", 0.4236, 0.4313, 0.4468], ["O", 0.5692, 0.1036, 0.4196], ["La", 0.9915, 0.6831, 0.8303], ["O", 0.6886, 0.8007, 0.1188], ["O", 0.4764, 0.7239, 0.982], ["O", 0.3486, 0.4216, 0.2214], ["O", 0.3559, 0.7467, 0.6447], ["La", 0.1733, 0.8678, 0.6166], ["O", 0.5588, 0.0578, 0.7414], ["O", 0.8235, 0.7271, 0.347], ["O", 0.4642, 0.2611, 0.1661], ["La", 0.6958, 0.0653, 0.9087], ["O", 0.8654, 0.0623, 0.7656], ["O", 0.444, 0.0213, 0.2233], ["La", 0.3489, 0.1348, 0.7308], ["O", 0.7464, 0.5282, 0.4053], ["O", 0.5604, 0.5024, 0.0919], ["P", 0.9583, 0.9651, 0.7817], ["O", 0.881, 0.5728, 0.9629], ["O", 0.267, 0.8299, 0.4203], ["O", 0.1651, 0.0535, 0.0378], ["O", 0.469, 0.646, 0.2879], ["O", 0.5156, 0.893, 0.434], ["O", 0.7975, 0.5741, 0.2055], ["La", 0.6504, 0.1467, 0.2021], ["O", 0.2503, 0.2672, 0.1116], ["O", 0.5888, 0.173, 0.017], ["O", 0.0126, 0.7853, 0.1553], ["O", 0.6173, 0.8319, 0.8583], ["La", 0.1942, 0.4192, 0.3683], ["O", 0.4529, 0.4918, 0.6399], ["La", 0.6762, 0.5472, 0.6702], ["La", 0.013, 0.5314, 0.1213], ["P", 0.6194, 0.9812, 0.4268], ["O", 0.5122, 0.9392, 0.0024], ["La", 0.309, 0.6527, 0.8168], ["P", 0.5003, 0.8434, 0.9217], ["O", 0.9581, 0.5568, 0.3525], ["La", 0.1446, 0.855, 0.0188], ["O", 0.6563, 0.5031, 0.8602], ["La", 0.8477, 0.3786, 0.8781], ["O", 0.3401, 0.9996, 0.5916], ["La", 0.847, 0.8904, 0.1887], ["O", 0.0374, 0.7361, 0.5345], ["O", 0.9331, 0.8716, 0.6981], ["La", 0.0399, 0.1828, 0.1316], ["O", 0.0135, 0.3374, 0.9962], ["O", 0.209, 0.5785, 0.4724], ["O", 0.0808, 0.0175, 0.752], ["O", 0.6158, 0.3888, 0.5513], ["O", 0.442, 0.2748, 0.6071], ["O", 0.1603, 0.7886, 0.8043], ["La", 0.1861, 0.3613, 0.8735], ["O", 0.1423, 0.549, 0.7668], ["O", 0.838, 0.225, 0.5378], ["O", 0.8692, 0.6188, 0.6734], ["La", 0.6883, 0.6365, 0.0133], ["La", 0.3318, 0.0252, 0.3899], ["La", 0.6687, 0.1857, 0.624], ["O", 0.69, 0.9589, 0.3219], ["O", 0.6341, 0.7211, 0.5986], ["O", 0.7076, 0.2496, 0.8093], ["O", 0.7088, 0.3128, 0.2663], ["P", 0.3406, 0.293, 0.2038]]}, "run_times": ["r²SCAN and HSE06 on the channel's crystal in our DFT code (8 atoms): 8 s on 16 vCPUs (Intel Xeon).", "melt, quench and vibrations of the glass with PET-MAD, 6 runs (97 atoms): 1,382 to 1,600 s each on 4 vCPUs (Intel Xeon).", "r²SCAN relaxation of the glass in our DFT code, 6 runs (97 atoms): 330 to 1,304 s each on 16 vCPUs (Intel Xeon).", "levels of the glass in our DFT code, once with HSE06 and twice with dielectric-dependent PBE0, 6 runs (97 atoms): 269 to 542 s each on 16 vCPUs (AMD EPYC, Intel Xeon).", "melt and quench of the insulator on the channel with PET-MAD, 10 runs (272 atoms): 745 to 1,387 s each on 16 vCPUs (AMD EPYC, Intel Xeon).", "r²SCAN relaxation of the stack in our DFT code, 10 runs (368 atoms): 270 to 1,021 s each on 16 vCPUs (AMD EPYC, Intel Xeon)."]}